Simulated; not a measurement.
{"formula": "Hf2Cu5Zn5", "space_group": "Pmmm", "property": "optical response and colour of a metal", "method": {"name": "r²SCAN", "program": "dft", "known_error": "In our tests on 21 metals, its reflectance near 633 nm missed the measured one by 4 percentage points in the median, but by 19 to 28 in copper, TiN and AuAl₂, and in an earlier test by 38 in VN."}, "notes": ["The spectrum is that of independent particles, without local fields or spin–orbit coupling. The free electrons' damping isn't calculated, but taken as 0.1 eV. The transitions between bands are smeared by 0.1 eV, and their lifetimes, which would smooth peaks and dips, are left out.", "A reflectance is a flat surface's at normal incidence, and the colour is that of its mirror reflection in daylight. They and ε are means over polarisations. The film is free-standing and has that mean ε, and the sunlight is AM1.5G. The sphere is far smaller than the wavelength, and a value for a range is a mean over photon energy.", "r²SCAN puts the filled d bands of Cu too high, so any transitions from them begin too low, in a true metal by some tenths of an eV.", "The lowest plasmon is taken as the first energy at which ε₁ rises through zero with an ε₂ under 2, or under 5 if that zero is sharp. The strongest peak of energy loss can lie far higher. Over 8 eV ε₁ often grazes zero, so the plasmon can be many eV wide, and another zero could have counted. Its energy hasn't been tested against measurement."], "values": {"unscreened_plasma_energy_of_free_electrons_eV": 4.32, "least_unscreened_plasma_energy_over_polarisations_eV": 3.55, "polarisation_of_plasmon_and_onset": "along a", "lowest_plasmon_eV": 13.08, "interband_onset_eV": null, "reflectance_percent": {"450 nm": 45, "550 nm": 58, "633 nm": 64, "650 nm": 65}, "permittivity_at_633_nm": {"ε1": -9.7, "ε2": 17}, "interband_ε2": {"0.5 eV": 96, "0.75 eV": 71, "1 eV": 43, "1.25 eV": 34, "1.5 eV": 22, "2 eV": 16, "3 eV": 10, "5 eV": 10}, "plasmonic_quality_−ε1/ε2_at_633_nm": 0.58, "colour_CIELAB": {"L*": 81, "a*": 0, "b*": 13, "C*": 13}, "sunlight_absorbed_by_an_opaque_piece_percent": 36, "daylight_through_a_10_nm_film_percent": 32, "width_of_hyperbolic_range_eV": 0.0, "absorption_of_a_small_sphere_in_water_um2_per_um3": {"400 to 700 nm": 21, "700 to 1350 nm": 4.6}, "mean_interband_ε2_from_800_to_2500_nm": 50}, "structure": {"cell": {"a": 4.109, "b": 4.897, "c": 8.435}, "sites": [["Hf", "1a", 0, 0, 0], ["Hf", "1g", 0, 0.5, 0.5], ["Cu", "1d", 0.5, 0, 0.5], ["Cu", "2q", 0, 0, 0.3352], ["Cu", "2r", 0, 0.5, 0.1665], ["Zn", "1f", 0.5, 0.5, 0], ["Zn", "4v", 0.5, 0.2501, 0.2546]], "relaxed_in": "r²SCAN", "starting_structure": "a calculated one from the Alexandria database"}, "ground_state": {"method": "r²SCAN", "program": "dft", "energy_above_hull_meV_per_atom": 28, "magnetic_order": "none"}, "notes_on_the_results": {"notes": ["The free electrons' plasma energy is 4.32 eV (5.3 along a, 3.9 along b and 3.6 along c). The plasmon is given for light polarised along a, where the crystal conducts best. That polarisation's ε₁ first rises through zero at 2.49 eV, but with an ε₂ of 7.6 that is too damped to count as a plasmon. The lowest zero that is sharp, or has little loss, is the plasmon at 13.08 eV.", "Up to 8 eV, the mean ε₂ of the transitions between bands has a local peak of 13 at 4.3 eV. For light polarised along a, the ε₂ of the transitions between bands is already over 1 at 0.3 eV, the lowest energy that is looked at, so no onset is given. A clear window, in which it stays under 1 just above the plasmon, is looked for only where the plasmon lies under 5 eV.", "At 633 nm, depending on the polarisation, it reflects 61% along a, 66% along b and 66% along c, a contrast of 6 points by the unrounded values.", "The absorption of a small sphere of it in water has no strong, clear peak between 0.5 and 5 eV, but rises to 53 μm² per μm³ by 5 eV. The sphere's plasmon needs ε₁ near −3.5 and a small ε₂.", "From 2.49 eV to 3.97 eV, ε₁ is negative for one polarisation and positive for another, and that is the widest of several such stretches. But to count as hyperbolic it has to be larger in size than ε₂ in both, and no such range is 0.05 eV wide. Within that stretch it comes nearest at 2.69 eV, where ε is 3.5 + 8.2i along a, −3.7 + 9.2i along b and −4.2 + 9.7i along c."]}, "run_times": {"this_property": ["r²SCAN single point with independent-particle optics (12 atoms, 378 k-points, 189-point k-mesh for the optics, 169 bands, k·p interpolation between the k-points): 4.2 min on 4 vCPUs (Intel Xeon)."]}}